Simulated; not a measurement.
{"formula": "C16H8F6", "space_group": "C2/c", "property": "spin–orbit splittings at the band edges", "method": {"name": "r²SCAN with spin–orbit coupling", "program": "dft", "known_error": "In our tests on 11 semiconductors with no atom heavier than tellurium, r²SCAN's split-off energies were typically 5% under the measured ones (in Carrier and Wei, arXiv:cond-mat/0403409), while its gaps are usually too narrow, and its spin splittings have had only one test against measurement (Sakano et al., arXiv:1205.3005)."}, "notes": ["The bands, and so the gap, were made self-consistent with spin–orbit coupling, with no atom moved.", "The crystal has an inversion, which with time reversal keeps every level twofold, so no band's spins are split.", "The remaining notes are on the crystal's structure and ground state.", "In a crystal of molecules, the gap in r²SCAN+rVV10 was typically 35 to 45% narrower than by G₀W₀ in our tests."], "structure": {"cell": {"a": 11.451, "b": 13.26, "c": 8.108, "beta": 97.29}, "sites": [["C", "4e", 0, 0.1101, 0.25], ["C", "4e", 0, 0.3195, 0.25], ["C", "8f", 0.0639, 0.1625, 0.1436], ["C", "8f", 0.0646, 0.267, 0.1448], ["C", "8f", 0.1508, 0.3736, 0.6737], ["C", "8f", 0.1577, 0.2701, 0.6712], ["C", "8f", 0.2066, 0.4319, 0.5611], ["C", "8f", 0.2213, 0.2204, 0.5567], ["C", "8f", 0.2307, 0.1142, 0.5516], ["H", "8f", 0.1033, 0.411, 0.7635], ["H", "8f", 0.1157, 0.225, 0.7585], ["H", "8f", 0.1873, 0.0696, 0.6381], ["H", "8f", 0.1999, 0.4867, 0.064], ["F", "4e", 0, 0.0097, 0.25], ["F", "4e", 0, 0.4199, 0.25], ["F", "8f", 0.1241, 0.1125, 0.0395], ["F", "8f", 0.1285, 0.3169, 0.0455]], "relaxed_in": "r²SCAN+rVV10", "starting_structure": "a measured one from the Crystallography Open Database"}, "values": {"r²SCAN_gap_without_the_coupling_eV": 3.37, "r²SCAN_gap_with_the_coupling_eV": 3.37, "valence_top_at": "Γ", "conduction_bottom_at": "Γ", "valence_spin_splitting_meV": 0, "valence_spin_splitting_coefficient_α_eV_Å": 0, "conduction_spin_splitting_meV": 0, "conduction_spin_splitting_coefficient_α_eV_Å": 0}, "ground_state": {"method": "r²SCAN+rVV10", "program": "dft", "energy_above_hull_meV_per_atom": 319, "magnetic_order": "none"}, "notes_on_the_results": {"notes": ["Without the coupling, the conduction edge at Γ has three levels within 254 meV. With it, the second pair of levels there lies 243 meV higher than the first, and the third 254 meV higher. The closest fit to one threefold level has a split-off energy of under 1 meV. That doesn't count as a value, since unrelated levels can fit so small an energy by chance.", "Without the coupling, the valence edge isn't a threefold level that lies clear of the other bands, so it gets no split-off energy.", "The remaining notes are on the crystal's structure and ground state.", "Its volume ends 8% smaller than in the measured structure from which it began. The calculation leaves out thermal and zero-point expansion."]}, "run_times": {"this_property": ["r²SCAN single point, 2 runs (60 atoms): 9 s (16 k-points) and 18 s (75 k-points) on 16 vCPUs (Intel Xeon).", "r²SCAN single point with band energies, 2 runs (60 atoms, 16 k-points): 13 s (bands at 5 k-points) and 27 s (bands at 50 k-points) on 16 vCPUs (Intel Xeon).", "r²SCAN+SOC single point with band energies (60 atoms, 16 k-points, with a search for the band edges over many further k-points): 42 s on 16 vCPUs (Intel Xeon).", "Together these used 29 vCPU-minutes."]}}